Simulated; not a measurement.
{"formula": "Gd2MoO6", "space_group": "C2/c", "property": "infrared spectrum", "method": {"name": "PBEsol+U (U = 4.38 eV on Mo), from the harmonic vibrations at Γ and the Born charges", "program": "dft", "known_error": "In our tests of r²SCAN on 200 measured infrared and Raman lines of 41 crystals, half of the frequencies were within 1.6% and nine in ten within 7%, soft ones worst, but no intensity was compared with a measurement; none of those tests was in PBEsol+U."}, "notes": ["By symmetry, the optical modes are 26Ag + 28Bg, seen in Raman spectra alone; and 25Au + 26Bu, seen in infrared spectra alone.", "The lines are at their harmonic, transverse frequencies. Stability away from Γ wasn't calculated. Only some are described one by one, mostly the strongest. Intensities are areas, averaged over directions and for a mole of the formula as it's written. A relative one has the largest as 100, and is null where symmetry forbids the line. Brackets give the direction of the field that is absorbed. Only the main shares of the kinetic energy are given. A line with no motion named may still stretch bonds.", "The remaining notes are on the crystal's structure and ground state.", "The gap in r²SCAN is typically 20 to 30% too narrow, by our tests.", "r²SCAN can choose the wrong magnetic order, or give one to a crystal that really has none."], "caution": "The crystal's structure or ground state is in some doubt; see the notes after the results.", "values": {"infrared_active_lines": 51, "strongest_line_cm-1": 690, "its_intensity_km_per_mol": 1313, "total_intensity_km_per_mol": 9054, "highest_polar_longitudinal_frequency_cm-1": 857, "lines": [{"frequency_cm-1": 74, "symmetry": "Ag", "relative_intensity": null, "raman_active": true, "kinetic_energy": "Gd 84%"}, {"frequency_cm-1": 264, "symmetry": "Bu (⊥ b)", "relative_intensity": 40, "raman_active": false, "kinetic_energy": "O 86%"}, {"frequency_cm-1": 289, "symmetry": "Bu (⊥ b)", "relative_intensity": 30, "raman_active": false, "kinetic_energy": "O 92%"}, {"frequency_cm-1": 429, "symmetry": "Bu (⊥ b)", "relative_intensity": 29, "raman_active": false, "kinetic_energy": "O 96%"}, {"frequency_cm-1": 501, "symmetry": "Bu (⊥ b)", "relative_intensity": 40, "raman_active": false, "kinetic_energy": "O 96%"}, {"frequency_cm-1": 684, "symmetry": "Au (∥ b)", "relative_intensity": 38, "raman_active": false, "kinetic_energy": "O 83%, Mo 17%", "motion": "stretches Mo–O"}, {"frequency_cm-1": 690, "symmetry": "Bu (⊥ b)", "relative_intensity": 100, "raman_active": false, "kinetic_energy": "O 80%, Mo 20%", "motion": "stretches Mo–O"}, {"frequency_cm-1": 735, "symmetry": "Bu (⊥ b)", "relative_intensity": 44, "raman_active": false, "kinetic_energy": "O 80%, Mo 20%", "motion": "stretches Mo–O"}, {"frequency_cm-1": 769, "symmetry": "Bu (⊥ b)", "relative_intensity": 56, "raman_active": false, "kinetic_energy": "O 85%", "motion": "stretches Mo–O"}, {"frequency_cm-1": 851, "symmetry": "Ag", "relative_intensity": null, "raman_active": true, "kinetic_energy": "O 89%", "motion": "stretches Mo–O"}], "all_absorbing_lines_cm-1": [77, 85, 92, 96, 99, 114, 127, 132, 139, 140, 151, 151, 156, 169, 178, 195, 200, 201, 216, 219, 241, 260, 264, 272, 289, 305, 320, 326, 331, 356, 358, 362, 380, 392, 420, 429, 438, 460, 472, 500, 501, 550, 589, 684, 690, 718, 735, 751, 769, 827, 837], "their_relative_intensities": [1, 0, 2, 0, 0, 0, 10, 0, 16, 9, 2, 8, 27, 3, 0, 2, 1, 1, 5, 8, 13, 6, 40, 11, 30, 17, 18, 7, 5, 14, 1, 13, 3, 16, 20, 29, 1, 20, 6, 4, 40, 4, 0, 38, 100, 0, 44, 22, 56, 3, 13]}, "structure": {"cell": {"a": 16.543, "b": 11.182, "c": 5.421, "beta": 108.27}, "sites": [["Gd", "4e", 0, 0.1097, 0.25], ["Gd", "4e", 0, 0.6349, 0.25], ["Gd", "8f", 0.1689, 0.1166, 0.881], ["Mo", "8f", 0.1544, 0.3588, 0.4395], ["O", "8f", 0.073, 0.2367, 0.5862], ["O", "8f", 0.0808, 0.4668, 0.4848], ["O", "8f", 0.092, 0.0175, 0.0795], ["O", "8f", 0.1063, 0.2794, 0.1385], ["O", "8f", 0.2276, 0.2971, 0.7359], ["O", "8f", 0.2337, 0.4469, 0.3618]], "relaxed_in": "r²SCAN", "starting_structure": "a calculated one from the Materials Project"}, "ground_state": {"method": "r²SCAN", "program": "dft", "energy_above_hull_meV_per_atom": 0, "magnetic_order": "antiferromagnetic", "kind_of_order_is_decided_in_this_method": false}, "notes_on_the_results": {"notes": ["Perturbation theory here doesn't take r²SCAN with spin, so the crystal was relaxed again in PBEsol+U, with a U of 4.38 eV on Mo. These results are for that crystal, and the structure that is given is the one from which it began. The new cell is 2.3% smaller, and its gap on the k-mesh is 2.18 eV.", "The Born charges, as means over directions and each element's atoms, are 4.34 for Gd, 5.56 for Mo and −2.37 for O.", "The remaining notes are on the crystal's structure and ground state.", "The magnetic order is undecided, since the lowest states are too close to rank with confidence."]}, "run_times": {"this_property": ["PBEsol+U single point (36 atoms, 24 k-points, spin-polarised): 4.5 min on 4 vCPUs (AMD EPYC).", "PBEsol+U single point (36 atoms, 105 k-points, spin-polarised): 5.9 min on 16 vCPUs (Intel Xeon).", "PBEsol+U relaxation (36 atoms, 24 k-points, spin-polarised, 12 steps): 9.7 min on 16 vCPUs (Intel Xeon).", "PBEsol+U single point with band energies, 3 runs (36 atoms, 105 k-points, spin-polarised): from 2.9 min (bands at 9 k-points) to 5.1 min (bands at 21 k-points) on 16 vCPUs, summing to 12 min.", "PBEsol+U DFPT Γ-point phonons, permittivity and Born charges with their ground state (36 atoms, 36 k-points, 288-point k-mesh for the field's response in a reduced basis, spin-polarised): 3.0 h on 32 vCPUs (Intel Xeon).", "Together these used 104 vCPU-hours."]}}